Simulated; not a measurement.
{"formula": "AuGaS2", "space_group": "Fdd2", "property": "refractive index and optical absorption", "method": {"name": "r²SCAN by independent particles, moved to HSE06's gap, without excitons, local fields, phonons or spin–orbit coupling", "program": "dft", "known_error": "In our tests on 54 crystals with direct gaps over 1.2 eV, it missed the refractive index measured below the gap by 3% on average, while Abbe numbers were about a quarter too high, and absorption near the edge was often only half the measured."}, "notes": ["If p, d or f levels of Au form a band edge, spin–orbit coupling mixes them, which can shrink the spread between polarisations.", "The onsets share the error of HSE06's gap. In our tests on 150 semiconductors to which it gave 1 to 4 eV, HSE06 missed the measured gap by 0.3 eV on average, and was up to about 1 eV too narrow in ionic ones.", "The remaining notes are on the crystal's structure and ground state.", "The gap in r²SCAN is typically 20 to 30% too narrow, by our tests."], "caution": "The crystal's structure or ground state is in some doubt; see the notes after the results.", "structure": {"cell": {"a": 7.906, "b": 8.133, "c": 10.974}, "sites": [["Au", "8a", 0, 0, 0], ["Ga", "8a", 0, 0, 0.4089], ["S", "16b", 0.0335, 0.2607, 0.8029]], "relaxed_in": "r²SCAN", "starting_structure": "a guess, made by putting other elements into another crystal's structure, and relaxing or resizing it with learned potentials"}, "values": {"refractive_index_at_long_wavelengths": 2.58, "electronic_permittivity": 6.66, "refractive_index_at_589_nm": 2.76, "refractive_index_at_589_nm_by_polarisation": {"along a": 2.99, "along b": 2.59, "along c": 2.68}, "birefringence_at_long_wavelengths": 0.327, "birefringence_at_589_nm": 0.396, "abbe_number": 11, "onset_of_direct_absorption_at_1_per_μm_eV": 3.03, "onset_above_band_gap_eV": 0.44, "onset_of_direct_absorption_at_10_per_μm_eV": 3.52, "direct_absorption_at_589_nm_per_μm": 0, "efficiency_of_an_ideal_solar_cell_0.5_μm_thick_by_direct_absorption_percent": 3.5}, "ground_state": {"method": "r²SCAN", "program": "dft", "energy_above_hull_meV_per_atom": 81, "magnetic_order": "none"}, "notes_on_the_results": {"notes": ["Every transition is moved up by 0.62 eV, which makes the least direct gap 2.99 eV, as in HSE06. The band gap in HSE06 is 2.59 eV, and without phonons nothing is absorbed between the two.", "The transition across r²SCAN's least direct gap, at Γ, is allowed: its Kane energy 2|p|²/m is 4.98 eV, as a mean over polarisations (15 along a, 0.00 along b and 0.00 along c).", "Some polarisation reaches 1 per μm at 2.99 eV, and at 3.29 eV all of them do, a spread of 0.30 eV. By axis, it is first reached at 2.99 eV along a, 3.29 eV along b and 3.27 eV along c.", "Up to 10 eV, the mean ε₂, smoothed by 0.1 eV, has peaks of 8.3 at 4.2 eV, 8.2 at 5.3 eV, 8.6 at 6.1 eV and 8.6 at 7.4 eV.", "Sunlight (AM1.5G) offers 5.2 mA/cm² above the band gap of 2.59 eV, of which a film 500 nm thick on a mirror, with no reflection at its front, absorbs 1.7 by direct transitions. With only the radiative loss of a perfect absorber with that gap, a film's efficiency would be 3.5%. With so indirect a gap a real film also absorbs with a phonon's help, as silicon does, and could be far more efficient.", "Spin–orbit coupling, which is left out, narrows the band gap by 0.07 eV, but hardly changes the least direct one.", "The remaining notes are on the crystal's structure and ground state.", "Another structure of this formula, one built by analogy with a form of AgGaS₂, in space group Cc, lies 46 meV per atom below the crystal."]}, "run_times": {"this_property": ["HSE06 single point with band energies (8 atoms, 4×4×4 k-mesh, bands at 3 k-points): 31 s on 16 vCPUs (Intel Xeon).", "r²SCAN single point with independent-particle optics (8 atoms, 96 k-points, 48-point k-mesh for the optics, 78 bands, k·p interpolation between the k-points): 26 s on 4 vCPUs (Intel Xeon).", "r²SCAN single point with independent-particle optics (8 atoms, 96 k-points, 1 k-point for the optics, 14 empty bands): 12 s on 4 vCPUs (Intel Xeon).", "Together these used 11 vCPU-minutes."]}}